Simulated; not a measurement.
{"formula": "Hf6C2N3", "space_group": "P-31m", "property": "orbital make-up of the electronic states", "method": {"name": "r²SCAN, with Löwdin's projections of the states", "program": "our DFT code", "known_error": "In our tests on 61 crystals, our DFT code and VASP agreed within 0.05 eV on a centre and 1 point on a share nine times in ten, but another choice of orbitals often changes a share by 10 to 60% of itself, and typically moves a centre by 0.1 eV, or by 0.3 for an early metal's d and 0.7 for a metal's p."}, "notes": ["Our DFT code projects the states on free atoms' orbitals, made orthogonal by Löwdin's method, and our own script averages over energy, so counts and shares are approximate.", "A shell's centre is the mean energy of the middle 80% of its filled states, over all its element's atoms, and its marks are the means around their 10% and 90% points. Its count includes its share of the bonds, so a formally empty shell has one too.", "What a shell has below the lowest energy that is counted, as in the 2s bands of N, O and F, is left out, so its count can be short.", "Energies are from the Fermi level, and states are counted down to −12 eV. A shell may have gaps between its marks, so its centre is a mean and needn't be a level. Weight in a distant band can pull a mark far out, and the centre too.", "Densities of states are of both spins, and are converged to about 5%, except beside narrow peaks and in dips. Those at the Fermi level are averaged over about 0.1 eV, so beside a steep edge they take in its tail.", "The rest of the states lies in shells that aren't named, such as most elements' outer s, or in no orbital, as between the atoms. Most metals' empty p shells aren't projected on, so their neighbours' counts and shares take in part of that weight.", "These states are calculated without spin–orbit coupling, which would split Hf 5d."], "structure": {"cell": {"a": 5.524, "c": 5.407}, "sites": [["Hf", "6k", 0.3397, 0, 0.2448], ["C", "2c", "1/3", "2/3", 0], ["N", "1a", 0, 0, 0], ["N", "2d", "1/3", "2/3", 0.5]], "relaxed_in": "r²SCAN", "starting_structure": "a calculated one from the Alexandria database"}, "values": {"filled_shells": {"Hf 5d": {"electrons_per_atom": 2.7, "centre_eV": -3.13, "lower_mark_eV": -7.3, "upper_mark_eV": -0.5}, "C 2p": {"electrons_per_atom": 3.3, "centre_eV": -3.34, "lower_mark_eV": -5.6, "upper_mark_eV": -1.6}, "N 2p": {"electrons_per_atom": 4.1, "centre_eV": -4.51, "lower_mark_eV": -6.1, "upper_mark_eV": -2.3}}, "states_at_the_fermi_level_per_eV_per_atom": 0.25, "mean_states_per_eV_per_atom_in_ranges_from_the_fermi_level": {"−1.5 to 0 eV": 0.4, "−0.3 to 0 eV": 0.39, "0 to 0.3 eV": 0.16, "0 to 1.5 eV": 0.21}, "shares_at_the_fermi_level_percent": {"Hf 5d": 79, "N 2p": 9, "C 2p": 4, "the rest": 8}, "states_at_the_fermi_level_per_eV_per_atom_of_its_element": {"Hf 5d": 0.36, "C 2p": 0.054, "N 2p": 0.084}}, "ground_state": {"method": "r²SCAN", "program": "our DFT code", "energy_above_hull_meV_per_atom": 114, "magnetic_order": "none"}, "notes_on_the_results": {"notes": ["Within 1.5 eV of the Fermi level the density of states, per eV and atom and averaged over about 0.1 eV, is highest (0.49) at −1.00 eV. It stays above half of that from −1.73 to +0.03 eV, which reaches beyond those 1.5 eV. Within 1.5 eV of the Fermi level it is lowest (0.068) at +0.55 eV."]}, "run_times": {"this_property": ["Our DFT code, r²SCAN single point with density of states (11 atoms, 448 k-points, 2,352-point k-mesh for the density of states): 22 s on 16 vCPUs (AMD EPYC)."]}}